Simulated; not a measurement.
{"material": "amorphous SiO₂/largely crystalline HfO₂ with an oxide layer of P", "family": "dipole layers between amorphous silica and largely crystalline hafnia", "design": {"dopant": "P", "codopant": null, "share": 50}, "added_cations_1e14_per_cm2": {"P": 7.26}, "method": "Learned potentials made this structure. NEP89 quenched the two films, and PET-MAD relaxed them, and then, with every mass set to 25 u, melted the middle of the stack at 5000 K, held it at 3200 K for 4.5 ps, cooled it to 1400 K in 9 ps and then to 100 K, and relaxed it. r²SCAN at 500 eV (PAW, Γ point, dipole correction) then relaxed it for up to 12 steps, towards 0.12 eV/Å. Atoms tagged 0 stayed where the potentials put them, and those tagged 2 moved as one body. The undoped stacks' and crystalline oxides' values were calculated beforehand in the DFT code, with the same PAW files. A threshold shift is the vacuum step of a blank, which is the same stack with a layer of HfO₂, less this stack's. In trials with P alone, no chain of bonds joined the silica to the hafnia in 3 of 16 cells. The shift of such a cell is that of two separate faces with the oxide between them, and not of a bonded gate stack.", "check_against_measurements": "This method missed its check: for six elements, differences between mean shifts were 0.32 V off, where 0.25 was allowed and predicting no change gives 0.44. That supports a large change's direction, and not its size. The other quantities are unchecked. No measured shift was compared for P.", "limits": "There is no silicon channel, gate metal or fixed charge, and the layer was put at the interface by hand. The potentials have no explicit long-range electrostatics. PET-MAD's energies favour large dipoles more than r²SCAN's do, so it probably exaggerates differences between layers. The slab's free faces can set its gap. The melt's height is fixed by an assumed volume for each oxide, which the added thickness mostly repeats.", "note": "This is one small glass. Its step scatters from glass to glass by 0.6 to 1.2 V, depending on the layer, so only the mean of many is a prediction. A state's shares are as the DFT code divides it among the atoms, and another division would give other shares.", "zero_of_the_shifts": "The blank only adds HfO₂ to HfO₂, which should shift nothing, yet its vacuum step lies 0.26 ± 0.05 V from that of the stack with no layer, for an unknown cause. So the zero of these shifts is unsure by about that much, and those from the blank were mostly more negative than the measured ones.", "threshold_shift_of_all_cells_V": {"mean": -0.386, "standard_error": 0.126, "cells": 123, "mean_from_the_stack_with_no_layer": -0.117}, "r2SCAN": {"vacuum_step_hafnia_less_silica_eV": -0.594, "slab_gap_eV": 3.859, "highest_filled_state_shares": {"Si": 0.0, "O": 0.95, "Hf": 0.05, "P": 0.0}, "lowest_empty_state_shares": {"Si": 0.0, "O": 0.47, "Hf": 0.53, "P": 0.0}, "threshold_shift_V": -0.567, "largest_force_left_eV_per_angstrom": 0.806, "dopants": {"P": {"effective_coordination_number": 3.87, "oxygen_bond_angstrom": 1.534, "share_of_its_oxygens_on_Si": 0.1, "share_of_its_oxygens_on_Hf": 0.72}}, "Si_O_Si_bridges": 46, "oxygens_on_one_Si": 4, "O_O_bonds": 0}, "structure_from_the_learned_potentials": {"cell_angstrom": [10.5, 10.5, 31.0], "elements": "Si Si O O Si O Si O Si Si O O O O O O Si O O Si O O Si O O O O O Si O O O O Si O O Si Si O O Si O Si Si O O Si Si O O O O O O Si O O O O O O O Si O O Si O Si Si O O Si O O O O O O Hf O Hf O O O Hf O O O O O O O Hf O O Hf O O O Hf O Hf Hf Hf Hf O Hf O Hf Hf O Hf O O O O O Hf O O Hf Hf O O Hf Hf O O O O O O O O O Hf Hf O O O Hf O Hf Hf O O O O P O O P P P P O O O O O O O O P O O P O O O P O", "tags": "0101000011100001110111100100111111100110000111000101011000111001111011102221111221112111112212221111212212212112212121122121211112111222112111121111111111111111111111111111", "positions_angstrom": [[4.026, 0.804, 6.36], [7.959, 3.871, 12.096], [7.85, 9.579, 5.514], [6.841, 7.152, 10.31], [6.425, 9.243, 6.272], [7.815, 1.216, 8.728], [9.622, 6.257, 6.189], [5.628, 2.714, 9.007], [3.696, 8.679, 10.124], [2.646, 2.402, 11.001], [1.474, 5.381, 11.803], [0.784, 2.546, 5.669], [5.471, 4.987, 5.72], [0.204, 5.222, 5.489], [9.85, 6.064, 7.808], [4.673, 7.82, 9.053], [6.866, 2.036, 9.791], [2.47, 9.653, 9.573], [6.724, 6.075, 7.781], [5.857, 6.642, 9.126], [10.43, 4.386, 9.955], [3.535, 3.616, 10.415], [0.426, 4.17, 11.505], [9.876, 7.841, 5.842], [8.093, 5.905, 5.68], [4.597, 9.514, 11.218], [2.8, 4.302, 5.608], [1.184, 4.244, 7.682], [6.817, 6.889, 11.906], [6.065, 1.016, 10.74], [1.516, 6.341, 9.297], [1.944, 1.777, 9.686], [7.289, 2.876, 13.204], [4.644, 3.971, 9.298], [5.311, 5.306, 9.876], [3.598, 0.368, 7.894], [8.024, 10.09, 8.638], [1.657, 6.699, 10.869], [5.313, 6.89, 12.689], [4.524, 2.376, 6.204], [1.084, 0.961, 5.972], [5.212, 10.276, 5.888], [9.383, 9.387, 6.084], [8.393, 9.538, 11.812], [9.561, 4.004, 12.349], [3.579, 1.364, 11.781], [1.238, 4.073, 6.07], [2.177, 0.593, 8.682], [4.113, 4.438, 7.861], [5.634, 0.68, 13.263], [6.049, 7.687, 5.873], [3.04, 7.486, 11.031], [2.629, 0.649, 5.492], [8.307, 9.582, 10.177], [7.15, 1.273, 13.523], [6.734, 9.429, 7.874], [9.28, 9.691, 7.689], [1.032, 0.646, 7.56], [7.661, 3.182, 10.637], [1.368, 2.889, 11.853], [0.435, 7.616, 11.348], [10.432, 10.447, 5.391], [4.257, 4.004, 6.304], [7.997, 0.485, 12.404], [7.384, 5.401, 12.221], [0.216, 8.143, 12.865], [10.185, 7.056, 13.889], [0.467, 5.274, 8.702], [4.949, 0.5, 11.786], [7.549, 8.248, 12.412], [9.825, 9.43, 12.533], [6.55, 6.152, 6.187], [5.563, 9.778, 24.797], [8.028, 8.359, 23.455], [3.013, 9.901, 24.91], [8.048, 6.652, 15.157], [1.676, 6.197, 21.027], [0.246, 1.009, 22.946], [0.188, 3.508, 17.496], [0.036, 9.929, 24.953], [9.864, 1.355, 24.601], [6.096, 4.181, 18.424], [0.124, 8.231, 22.773], [1.645, 8.722, 13.467], [9.631, 4.692, 24.468], [1.419, 10.239, 21.144], [4.941, 0.395, 20.814], [0.173, 4.894, 22.817], [4.134, 2.834, 21.559], [9.121, 2.556, 21.613], [3.124, 6.559, 24.838], [8.052, 4.507, 23.284], [5.588, 8.456, 20.437], [0.628, 3.018, 24.747], [8.497, 6.384, 24.928], [6.784, 9.963, 23.227], [1.342, 5.025, 18.649], [5.63, 6.517, 20.436], [8.432, 6.547, 21.922], [2.746, 4.028, 15.497], [5.592, 1.302, 22.992], [5.506, 4.499, 20.596], [4.267, 8.241, 24.349], [1.957, 3.014, 23.221], [8.57, 9.317, 18.122], [2.78, 8.268, 22.935], [1.669, 9.964, 23.304], [0.859, 4.847, 15.706], [4.319, 1.055, 24.601], [9.167, 4.484, 21.392], [2.263, 0.113, 18.11], [9.69, 8.034, 24.505], [0.437, 6.444, 24.81], [5.483, 8.34, 22.619], [2.858, 4.806, 22.994], [6.558, 8.567, 16.035], [5.845, 1.745, 25.609], [3.264, 1.096, 16.637], [10.284, 2.434, 19.058], [8.715, 2.964, 25.31], [6.993, 6.333, 23.411], [2.028, 9.292, 19.491], [8.103, 0.874, 23.88], [1.924, 2.745, 16.914], [4.387, 4.942, 24.503], [8.095, 5.893, 18.598], [3.922, 4.249, 19.346], [1.322, 2.889, 21.341], [9.276, 5.021, 17.254], [3.544, 3.019, 24.672], [3.731, 8.631, 20.051], [5.532, 4.994, 22.756], [1.092, 7.524, 19.031], [5.616, 6.771, 24.785], [2.797, 1.15, 23.08], [1.751, 6.468, 23.24], [10.161, 6.51, 15.825], [9.715, 9.721, 19.712], [6.076, 4.297, 25.289], [3.404, 2.309, 14.965], [0.117, 1.522, 20.778], [7.359, 9.57, 21.294], [8.94, 8.363, 21.201], [6.905, 2.812, 24.37], [3.614, 5.452, 14.011], [5.051, 10.488, 16.639], [9.527, 2.21, 16.273], [4.482, 2.332, 17.76], [5.184, 1.744, 21.406], [5.593, 6.412, 15.094], [6.296, 9.18, 18.439], [8.688, 0.941, 16.292], [4.648, 3.825, 18.048], [1.012, 6.109, 19.656], [5.383, 9.113, 17.154], [6.661, 6.433, 17.283], [7.62, 4.738, 20.187], [1.55, 7.635, 15.748], [9.287, 7.603, 17.334], [6.407, 2.543, 20.954], [9.487, 10.118, 16.299], [4.102, 4.62, 16.826], [4.305, 8.116, 17.24], [4.515, 6.641, 13.992], [7.843, 0.739, 17.56], [9.957, 5.831, 19.934], [2.322, 8.586, 14.867], [7.712, 0.988, 15.026], [2.64, 9.941, 15.383], [3.773, 7.958, 14.371], [6.811, 7.012, 15.907], [8.007, 7.729, 19.55]]}, "structure_after_r2SCAN": {"cell_angstrom": [10.5, 10.5, 31.0], "elements": "Si Si O O Si O Si O Si Si O O O O O O Si O O Si O O Si O O O O O Si O O O O Si O O Si Si O O Si O Si Si O O Si Si O O O O O O Si O O O O O O O Si O O Si O Si Si O O Si O O O O O O Hf O Hf O O O Hf O O O O O O O Hf O O Hf O O O Hf O Hf Hf Hf Hf O Hf O Hf Hf O Hf O O O O O Hf O O Hf Hf O O Hf Hf O O O O O O O O O Hf Hf O O O Hf O Hf Hf O O O O P O O P P P P O O O O O O O O P O O P O O O P O", "tags": "0101000011100001110111100100111111100110000111000101011000111001111011102221111221112111112212221111212212212112212121122121211112111222112111121111111111111111111111111111", "positions_angstrom": [[4.026, 0.804, 6.36], [7.983, 3.914, 12.01], [7.85, 9.579, 5.514], [6.949, 7.214, 10.187], [6.425, 9.243, 6.272], [7.815, 1.216, 8.728], [9.622, 6.257, 6.189], [5.628, 2.714, 9.007], [3.723, 8.695, 10.101], [2.656, 2.434, 10.971], [1.42, 5.477, 11.778], [0.784, 2.546, 5.669], [5.471, 4.987, 5.72], [0.204, 5.222, 5.489], [9.85, 6.064, 7.808], [4.699, 7.839, 9.025], [6.886, 2.057, 9.772], [2.477, 9.654, 9.563], [6.724, 6.075, 7.781], [5.88, 6.667, 9.106], [10.421, 4.412, 9.958], [3.545, 3.652, 10.398], [0.432, 4.214, 11.505], [9.876, 7.841, 5.842], [8.093, 5.905, 5.68], [4.628, 9.541, 11.177], [2.8, 4.302, 5.608], [1.184, 4.244, 7.682], [6.969, 6.959, 11.776], [6.112, 1.053, 10.757], [1.587, 6.298, 9.23], [1.945, 1.794, 9.666], [7.194, 2.968, 13.069], [4.669, 3.996, 9.297], [5.349, 5.332, 9.868], [3.598, 0.368, 7.894], [8.024, 10.09, 8.638], [1.691, 6.734, 10.78], [5.424, 6.983, 12.428], [4.524, 2.376, 6.204], [1.084, 0.961, 5.972], [5.212, 10.276, 5.888], [9.383, 9.387, 6.084], [8.455, 9.641, 11.794], [9.576, 3.984, 12.345], [3.585, 1.371, 11.712], [1.238, 4.073, 6.07], [2.177, 0.593, 8.682], [4.113, 4.438, 7.861], [5.613, 0.725, 13.243], [6.049, 7.687, 5.873], [3.097, 7.471, 10.984], [2.629, 0.649, 5.492], [8.312, 9.647, 10.171], [7.1, 1.387, 13.489], [6.734, 9.429, 7.874], [9.28, 9.691, 7.689], [1.032, 0.646, 7.56], [7.719, 3.217, 10.551], [1.408, 2.958, 11.839], [0.503, 7.762, 11.098], [10.432, 10.447, 5.391], [4.257, 4.004, 6.304], [8.005, 0.522, 12.478], [7.493, 5.464, 12.086], [0.346, 8.329, 12.608], [10.301, 7.228, 13.594], [0.467, 5.274, 8.702], [4.96, 0.527, 11.758], [7.702, 8.284, 12.347], [9.968, 9.634, 12.34], [6.55, 6.152, 6.187], [6.204, 9.451, 24.209], [8.67, 8.032, 22.867], [3.655, 9.574, 24.323], [8.155, 6.713, 14.852], [2.291, 6.088, 20.471], [0.871, 0.631, 22.332], [0.405, 3.7, 17.151], [0.678, 9.602, 24.366], [10.506, 1.028, 24.013], [6.501, 4.186, 17.838], [0.721, 7.878, 22.17], [1.815, 8.856, 13.156], [10.273, 4.365, 23.88], [2.083, 9.882, 20.573], [5.422, 0.06, 20.255], [0.793, 4.58, 22.189], [4.76, 2.522, 21.036], [9.789, 2.196, 21.294], [3.766, 6.232, 24.25], [8.694, 4.18, 22.696], [6.249, 8.179, 19.941], [1.27, 2.691, 24.159], [9.139, 6.057, 24.34], [7.426, 9.636, 22.64], [1.698, 5.118, 18.127], [6.415, 6.188, 19.748], [8.827, 6.259, 21.231], [2.912, 4.16, 15.205], [6.234, 0.976, 22.404], [6.085, 4.122, 20.149], [4.909, 7.914, 23.761], [2.599, 2.687, 22.634], [8.917, 9.456, 17.766], [3.422, 7.941, 22.347], [2.311, 9.638, 22.716], [1.021, 4.918, 15.389], [4.961, 0.728, 24.014], [9.863, 4.04, 20.694], [2.649, 0.334, 17.825], [10.331, 7.707, 23.918], [1.079, 6.117, 24.222], [6.14, 7.965, 22.046], [3.5, 4.479, 22.406], [6.517, 8.602, 15.56], [6.487, 1.418, 25.021], [3.473, 1.225, 16.258], [10.657, 2.878, 18.956], [9.357, 2.637, 24.722], [7.635, 6.006, 22.823], [2.903, 9.175, 18.895], [8.745, 0.547, 23.292], [2.119, 2.836, 16.604], [5.029, 4.615, 23.915], [8.078, 5.756, 18.346], [4.408, 4.208, 18.986], [2.023, 2.432, 20.749], [9.467, 5.211, 16.973], [4.186, 2.692, 24.084], [4.384, 8.234, 19.693], [6.153, 4.672, 22.157], [1.707, 7.598, 18.547], [6.258, 6.444, 24.197], [3.439, 0.823, 22.492], [2.393, 6.142, 22.652], [10.303, 6.629, 15.497], [10.15, 9.774, 19.302], [6.718, 3.97, 24.701], [3.526, 2.471, 14.58], [0.697, 1.181, 20.253], [7.955, 9.307, 20.745], [9.592, 7.996, 20.626], [7.547, 2.485, 23.782], [3.669, 5.589, 13.7], [5.312, 10.647, 16.248], [9.655, 2.443, 16.044], [4.808, 2.445, 17.233], [5.762, 1.39, 20.831], [5.698, 6.399, 14.793], [6.649, 9.23, 17.95], [8.788, 1.196, 16.11], [4.991, 3.908, 17.597], [1.512, 6.201, 19.171], [5.604, 9.282, 16.789], [6.797, 6.608, 16.982], [8.163, 4.275, 19.689], [1.769, 7.707, 15.406], [9.727, 7.972, 16.751], [6.971, 2.147, 20.287], [9.55, 10.39, 15.88], [4.34, 4.767, 16.492], [4.372, 8.492, 17.089], [4.622, 6.73, 13.715], [8.166, 0.956, 17.485], [10.479, 6.135, 19.553], [2.494, 8.7, 14.55], [7.65, 1.321, 15.012], [2.802, 10.059, 15.069], [3.957, 8.083, 14.104], [6.908, 7.073, 15.571], [8.402, 7.691, 18.962]]}, "run_times": ["melt and quench of 2 cells with the learned potential PET-MAD, 64 runs (172 atoms): 2,562 to 6,478 s each on 4 vCPUs (AMD EPYC, Intel Xeon).", "r²SCAN relaxation, 127 runs (172 atoms): 106 to 929 s each on 16 vCPUs (AMD EPYC, Intel Xeon).", "HSE06 single point, 4 runs (172 atoms): 365 to 768 s each on 16 vCPUs (AMD EPYC, Intel Xeon)."]}